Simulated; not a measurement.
{"step": "SiHI* → SiI* + H*", "face": "Mo₃Si(110)", "about": "Part of a network of reactions for the thermal atomic layer deposition of Mo3Si on itself. The slab was cut from the crystal at rev-vdW-DF2's lattice (a = 4.891 Å), and is 6.7 Å thick, with its lowest 44% of atoms held and Si outermost. In rev-vdW-DF2 it had the lowest surface energy of 15 endings of 5 low-index faces that aren't polar, each in its smallest cell, at chemical potentials midway between those of the film's equilibria with its two neighbouring solids. In rev-vdW-DF2's tests of this slab with Cl, CO and an adatom, a finer k-mesh than the energies' moved an energy of adsorption by up to 0.008 eV (0.5%), a wider cell (where the site was the same) by 0.005 eV (0.3%), and more held layers by 0.05 eV (3.1%), where the percentages are of those energies' mean size.", "method": "Plane-wave PAW DFT in our DFT code. rev-vdW-DF2 made the structures and vibrations, from starts that learned potentials proposed, and r²SCAN+rVV10, optB88-vdW and RPBE are single points on those structures. optB88-vdW is close kin to rev-vdW-DF2, so their agreement shows little, and RPBE has no dispersion, so it binds large fragments too weakly. A star marks what is adsorbed. Each fragment is alone in its cell on a clean face, where a film that grows is crowded and rough. Energies are electronic, with no zero-point energy unless they say so. The slab is Mo48Si24, with its lowest 32 atoms held, in a cell of 1.35 nm² by 22.5 Å, with a dipole correction. Its k-mesh is 2×2 shifted for structures and 3×3 shifted for energies, which are extrapolated from a Gaussian smearing of 0.2 eV. Each energy had a search for lower electronic states. rev-vdW-DF2's also tested for a magnet, and the other methods have spin only where it found one. Wavenumbers are with the slab held still, so by the reduced mass the stretch of a bond to one of its atoms is too low, by up to about half where that atom is much the lighter. Reactants and products are each at their lowest found, and apart, from runs that aren't among those timed here. Atoms count as bonded within 1.22 times the sum of their covalent radii plus 0.1 Å, and hollows of different stacking aren't told apart.", "search": "The learned potential PET-MAD began 18 scans and 40 guesses with the bonds half made, and refined the lowest, which it also tried at 24 other places. Another learned potential climbed from 32 copies of the lowest tops. DFT tried 3 of the lowest paths, and a lower one may exist. Moves between sites and conformers are taken to be faster than the step. One calculator jumped between all these structures, which is the likely cause of any warning on its trajectory's energy.", "known_errors": ["Against 15 barriers of small molecules on Ru, Rh, Ir and NiAl, derived from measurements (three are those of functionals that match molecular beams, one of them RPBE), the mean absolute error was 0.41 eV (46% of the mean size) in rev-vdW-DF2, 0.50 (55%) in r²SCAN+rVV10, 0.35 (39%) in optB88-vdW and 0.16 (18%) in RPBE. On average rev-vdW-DF2 put the 7 from the gas 0.56 eV (77%) too low, the 5 splittings on the surface 0.29 eV (31%) too low and the 3 recombinations 0.28 eV (22%) too high. In rev-vdW-DF2, 29 differences between them of over 0.2 eV (0.87 on average) were 58% off, and 86% had the right sign. So rev-vdW-DF2 missed our pass mark (0.2 eV and 25%, with differences under 50% off and 85% right in sign). RPBE met it. Trends between faces are barely tested. No measured case had a halogen, a precursor or a large ligand, or was on Mo or a silicide.", "A random 162 steps were searched again on PET-MAD alone, about three times as hard and from another seed. In rev-vdW-DF2 its top was over 0.1 eV lower (about 14% of a typical barrier) in 24, and that much higher in 11. Only 10 of the lower ones were converged saddles that lead to the products, and those were at most 0.5 eV lower.", "As a test of the program alone, VASP made r²SCAN+rVV10 single points on the same structures for 1099 steps of smaller fragments without spin. Its barriers differed from our DFT code's by a mean 0.004 eV (0.6% of their mean size), and by at most 0.03."], "outcome": "The top is a saddle that was converged on DFT's forces, with a negative curvature along its mode. DFT relaxations from its two sides gave the structures before and after it. Those could stop at 0.05 eV/Å, so either may be a shelf and no true minimum.", "top_above_the_reactants_eV": {"rev-vdW-DF2": 0.23, "r²SCAN+rVV10": 0.15, "optB88-vdW": 0.29, "RPBE": 0.03, "range": "0.26 eV, 149% of their mean size (0.14 eV without RPBE)"}, "reaction_energy_eV": {"rev-vdW-DF2": 0.24, "r²SCAN+rVV10": 0.15, "optB88-vdW": 0.33, "RPBE": 0.08, "range": "0.25 eV, 125% of their mean size (0.18 eV without RPBE)", "signs": "agree"}, "rates": {"about": "By transition-state theory, at kT/h over the highest in free energy of the top and the two sides, with no tunnelling, diffusion or count of equivalent paths. Where two fragments meet, a constant is per site, and is to be multiplied by both coverages. The adsorbate's atoms vibrate harmonically on a rigid slab, with imaginary modes and those under 50 cm⁻¹ raised to that, which understates the entropy of what is loosely bound.", "°C": [200, 300, 400], "forward": {"rev-vdW-DF2_zero_point_change_to_the_top_eV": -0.05, "rev-vdW-DF2_prefactor_over_the_top_at_300_°C_per_s": "6.2e+12", "log10_rate_constant_per_s": {"rev-vdW-DF2": [10.1, 10.6, 11.0], "r²SCAN+rVV10": [11.1, 11.4, 11.7], "optB88-vdW": [9.2, 9.8, 10.3], "RPBE": [11.8, 12.0, 12.2], "range": [2.6, 2.2, 1.9], "range_without_RPBE": [1.9, 1.6, 1.4]}}, "backward": "In every method its free energy only falls, so it's at the theory's ceiling of kT/h, about 1e13 per s."}, "in_rev-vdW-DF2": {"apart": {"SiHI*": "Si to 1 Mo and 1 Si; I to 1 Mo", "H*": "H to 3 Mo", "SiI*": "Si to 2 Mo and 2 Si"}, "along_the_path": {"before": {"eV_against_the_top_on_the_structures_mesh": -0.16, "parting_Si1–H2_Å": 1.7, "bonded": "Si to 2 Mo and 2 Si; H to 1 Mo"}, "top": {"eV_against_the_top_on_the_structures_mesh": 0.0, "parting_Si1–H2_Å": 2.36, "bonded": "Si to 2 Mo and 2 Si; H to 1 Mo"}, "after": {"eV_against_the_top_on_the_structures_mesh": -0.04, "parting_Si1–H2_Å": 2.77, "bonded": "Si to 2 Mo and 2 Si; H to 1 Mo and 1 Si"}}, "at_the_top": {"bonds_to_the_slab_Å": {"Si1–Mo(s)": [2.46, 2.5], "Si1–Si(s)": [2.5, 2.53], "H2–Mo(s)": [1.77]}, "own_bonds_Å": {"Si1–I3": 2.45}, "bader_charge_e": -0.37, "bader_charges_e": {"Si1": 0.36, "H2": -0.28, "I3": -0.45}, "work_function_eV": {"clean": 4.7, "with_it": 4.77}, "d_band_centre_of_the_bonded_atoms_when_clean_eV": -0.28, "largest_move_of_a_slab_atom_Å": 0.17, "wavenumbers_cm-1": "464i 23 30 108 170 224 463 537 1653", "structure_Å": "Si1 0.00 0.00 1.37; H2 -0.91 2.17 1.15; I3 0.06 0.20 3.81; Mo(s) 0.35 -1.51 -0.54; Mo(s) -0.44 1.63 -0.47; Si(s) -2.05 -0.59 0.01; Si(s) 1.97 0.70 0.01"}}, "notes": ["In optB88-vdW, RPBE the top lies below the reactants or the products, so the barrier is only the rise to the higher of those."], "run_times": ["a search for a fragment's poses with the learned potential PET-MAD (75 atoms): 210 s on 16 vCPUs (AMD EPYC).", "a search for a step's saddles with the learned potential PET-MAD (75 atoms): 812 s on 16 vCPUs (AMD EPYC).", "rev-vdW-DF2 search for a saddle and its ends in our DFT code, with the learned potential PET-MAD choosing the steps, 2 runs (75 atoms): 317 to 712 s each on 16 vCPUs (AMD EPYC).", "rev-vdW-DF2 relaxation of a slab in our DFT code (72 atoms): 31 s on 16 vCPUs (AMD EPYC).", "rev-vdW-DF2 single point on a slab in our DFT code, with a search for lower electronic states, 3 runs (72 to 75 atoms): 19 to 389 s each on 16 vCPUs (AMD EPYC).", "r²SCAN+rVV10 single point on a slab in our DFT code, with a search for lower electronic states, 2 runs (72 to 75 atoms): 95 to 233 s each on 16 vCPUs (AMD EPYC).", "optB88-vdW single point on a slab in our DFT code, with a search for lower electronic states, 2 runs (72 to 75 atoms): 30 to 78 s each on 16 vCPUs (AMD EPYC).", "RPBE single point on a slab in our DFT code, with a search for lower electronic states, 2 runs (72 to 75 atoms): 39 to 45 s each on 16 vCPUs (AMD EPYC).", "searches for saddles and their ends with a learned potential, and not DFT (75 atoms): 14 s on one shared H100.", "rev-vdW-DF2 force constants of an adsorbate by finite differences in our DFT code (75 atoms): 324 s on 16 vCPUs (AMD EPYC)."]}